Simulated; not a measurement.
{"material": "amorphous SiO₂/largely crystalline HfO₂ with an oxide layer of 50% Gd and 50% Ho", "family": "dipole layers between amorphous silica and largely crystalline hafnia", "design": {"dopant": "Ho", "codopant": "Gd", "share": 50}, "added_cations_1e14_per_cm2": {"Gd": 3.63, "Ho": 3.63}, "method": "Learned potentials made this structure. NEP89 quenched the two films, and PET-MAD relaxed them, and then, with every mass set to 25 u, melted the middle of the stack at 5000 K, held it at 3200 K for 4.5 ps, cooled it to 1400 K in 9 ps and then to 100 K, and relaxed it. r²SCAN in VASP at 420 eV (PAW, Γ point, dipole correction) then relaxed it for up to 12 steps, towards 0.12 eV/Å. Atoms tagged 0 stayed where the potentials put them, and those tagged 2 moved as one body. A threshold shift is the vacuum step of a blank, which is the same stack with a layer of HfO₂, less this stack's. The learned potential is poor for open 4f shells, so it melted Y in place of Gd, and only the DFT relaxation tells the two apart. There Gd is trivalent, with its 4f electrons held in the core, so their levels are left out of the gap. The learned potential is poor for open 4f shells, so it melted Y in place of Ho, and only the DFT relaxation tells the two apart. There Ho is trivalent, with its 4f electrons held in the core, so their levels are left out of the gap. Our DFT code has no PAW file of Eu, Gd or Yb with 4f in the core, so VASP calculated these cells. The undoped ones are our DFT code's.", "check_against_measurements": "This method missed its check: for six elements, differences between mean shifts were 0.32 V off, where 0.25 was allowed and predicting no change gives 0.44. That supports a large change's direction, and not its size. The other quantities are unchecked. Measured with Gd alone, in other stacks: about −0.35 V from a cap of unknown dose, though +0.11 V without the gate's silicon overlayer (Caraveo-Frescas et al., Applied Physics Letters, 2012). No measured shift was compared for Ho.", "limits": "There is no silicon channel, gate metal or fixed charge, and the layer was put at the interface by hand. The potentials have no explicit long-range electrostatics. PET-MAD's energies favour large dipoles more than r²SCAN's do, so it probably exaggerates differences between layers. The slab's free faces can set its gap. The melt's height is fixed by an assumed volume for each oxide, which the added thickness mostly repeats.", "note": "This is one small glass. Its step scatters from glass to glass by 0.6 to 1.2 V, depending on the layer, so only the mean of many is a prediction. A state's shares are of its weight inside VASP's PAW spheres, and another division would give other shares.", "caution": "Some of these results are doubtful; see the notes after them.", "zero_of_the_shifts": "The blank only adds HfO₂ to HfO₂, which should shift nothing, yet its vacuum step lies 0.26 ± 0.05 V from that of the stack with no layer, for an unknown cause. So the zero of these shifts is unsure by about that much, and those from the blank were mostly more negative than the measured ones.", "threshold_shift_of_all_cells_V": {"mean": -0.358, "standard_error": 0.07, "cells": 127, "mean_from_the_stack_with_no_layer": -0.099}, "r2SCAN": {"vacuum_step_hafnia_less_silica_eV": -1.033, "slab_gap_eV": 4.377, "highest_filled_state_shares": {"O": 0.9, "Si": 0.0, "Hf": 0.09, "Ho": 0.01, "Gd": 0.0}, "lowest_empty_state_shares": {"O": 0.15, "Si": 0.0, "Hf": 0.72, "Ho": 0.09, "Gd": 0.04}, "threshold_shift_V": -0.537, "largest_force_left_eV_per_angstrom": 0.202, "dopants": {"Gd": {"effective_coordination_number": 5.0, "oxygen_bond_angstrom": 2.282, "share_of_its_oxygens_on_Si": 0.59, "share_of_its_oxygens_on_Hf": 0.35}, "Ho": {"effective_coordination_number": 5.31, "oxygen_bond_angstrom": 2.264, "share_of_its_oxygens_on_Si": 0.3, "share_of_its_oxygens_on_Hf": 0.7}}, "Si_O_Si_bridges": 42, "oxygens_on_one_Si": 12, "O_O_bonds": 0}, "structure_from_the_learned_potentials": {"cell_angstrom": [10.5, 10.5, 29.0], "elements": "O Si Si O O Si Si O O Si O O O O O O Si Si O O O O O Si O O O O O Si O O Si Si Si O O O O O Si O Si O O Si O Si O O O O O O Si Si Si O Si O Si O O O O O Si Si Si O O O O O O O Hf O O Hf Hf O Hf O Hf O O Hf O O O Hf O O Hf O Hf O O Hf O O O O Hf O O O Hf Hf O O O Hf O Hf O Hf O O O Hf O Hf O Hf O O O Hf O O Hf O O Hf O Hf O O O Hf O O Ho O Gd O O O Ho O O O Gd O Ho Gd Ho O Gd O O O", "tags": "01110110100100100000110011110000010110001101001101000110001101001101100012212112121121211212222111121122221221122221211121122112121112212211212211111111111111111111", "positions_angstrom": [[3.617, 1.126, 7.188], [0.22, 1.095, 11.405], [8.021, 0.197, 11.368], [8.131, 1.127, 10.013], [2.63, 7.328, 5.361], [4.165, 6.542, 10.388], [3.269, 1.306, 11.162], [6.095, 4.151, 5.598], [5.581, 9.4, 14.261], [1.507, 3.139, 5.984], [9.418, 0.23, 5.815], [1.846, 8.363, 9.712], [2.141, 4.634, 5.745], [0.182, 6.115, 5.807], [5.939, 2.931, 10.058], [10.441, 2.784, 5.651], [6.279, 2.517, 5.788], [1.749, 6.162, 6.137], [7.219, 9.412, 6.666], [8.988, 1.961, 7.738], [4.386, 0.368, 11.712], [9.617, 10.413, 11.738], [2.459, 2.173, 5.087], [8.832, 9.543, 6.767], [6.05, 3.863, 12.528], [5.276, 7.564, 10.96], [7.808, 7.096, 10.238], [1.312, 8.234, 12.447], [9.32, 8.074, 6.371], [2.61, 7.685, 8.456], [4.846, 8.746, 6.128], [6.202, 2.205, 7.387], [6.778, 5.261, 6.588], [4.889, 8.061, 14.695], [9.443, 6.507, 6.743], [0.175, 1.229, 9.773], [3.675, 2.876, 11.684], [1.699, 2.822, 7.579], [9.465, 6.393, 8.374], [7.808, 2.2, 5.336], [1.331, 7.544, 11.022], [4.688, 5.063, 10.6], [3.26, 8.761, 5.904], [10.46, 6.766, 10.722], [5.09, 1.649, 5.072], [9.194, 1.832, 6.113], [2.952, 1.484, 9.605], [2.432, 7.853, 16.555], [9.324, 9.931, 8.266], [8.827, 4.704, 10.443], [3.969, 6.852, 8.77], [2.619, 8.9, 7.382], [6.53, 4.688, 8.088], [1.805, 0.986, 11.882], [5.079, 3.674, 11.265], [3.077, 2.262, 8.215], [6.088, 8.315, 7.034], [6.265, 6.781, 6.544], [9.137, 6.178, 9.947], [0.717, 3.207, 15.372], [3.602, 1.123, 5.557], [6.196, 1.983, 15.363], [8.343, 5.433, 6.244], [1.749, 6.509, 7.744], [7.117, 9.427, 10.989], [4.659, 6.856, 13.625], [5.746, 3.326, 8.465], [9.32, 0.93, 8.921], [6.586, 8.134, 10.169], [5.972, 8.356, 8.667], [3.092, 10.142, 5.054], [4.138, 3.494, 8.315], [0.335, 0.855, 18.543], [0.254, 7.913, 21.922], [0.302, 9.664, 23.877], [7.727, 0.743, 18.822], [1.668, 9.663, 22.402], [9.09, 2.317, 16.794], [3.482, 4.272, 17.359], [6.917, 2.656, 22.421], [7.968, 7.823, 19.707], [5.506, 0.911, 21.932], [4.403, 2.677, 16.281], [6.556, 9.485, 20.312], [9.509, 4.407, 23.513], [1.682, 9.599, 20.235], [8.361, 9.66, 23.942], [10.31, 4.503, 19.947], [6.764, 2.608, 20.378], [8.028, 4.406, 22.134], [2.52, 1.697, 17.304], [6.917, 6.157, 22.42], [3.104, 9.661, 23.937], [8.363, 6.16, 23.942], [1.668, 2.662, 22.4], [6.44, 7.744, 18.243], [0.526, 2.526, 17.218], [9.39, 6.301, 19.961], [6.436, 4.732, 17.968], [6.92, 9.658, 22.416], [9.086, 7.89, 17.973], [3.349, 8.398, 15.262], [5.547, 2.656, 23.893], [5.502, 4.406, 21.934], [1.667, 6.163, 22.402], [2.783, 7.913, 22.118], [9.315, 9.318, 20.158], [8.032, 7.908, 22.129], [9.507, 7.909, 23.512], [4.932, 5.738, 17.22], [6.753, 6.254, 20.383], [5.503, 7.902, 21.934], [8.362, 2.656, 23.946], [9.509, 0.91, 23.511], [5.548, 6.154, 23.893], [7.694, 8.026, 16.582], [0.252, 4.411, 21.921], [5.805, 0.938, 19.654], [8.517, 4.452, 13.76], [1.716, 9.02, 17.46], [0.304, 2.662, 23.878], [9.438, 0.854, 19.959], [4.173, 10.168, 19.211], [4.25, 4.41, 23.515], [5.546, 9.658, 23.884], [5.926, 4.365, 19.834], [1.597, 5.934, 20.175], [2.786, 0.91, 22.116], [4.329, 3.054, 19.711], [4.25, 7.909, 23.515], [8.336, 6.61, 15.332], [9.31, 2.85, 19.881], [2.3, 0.094, 18.58], [2.781, 4.415, 22.118], [0.303, 6.16, 23.879], [7.442, 1.252, 16.8], [0.256, 0.916, 21.92], [4.252, 0.909, 23.513], [4.353, 5.718, 19.421], [0.752, 4.281, 18.128], [8.034, 0.909, 22.126], [2.803, 4.292, 19.31], [3.105, 2.661, 23.929], [3.105, 6.163, 23.934], [0.48, 7.89, 19.512], [1.561, 3.023, 20.282], [2.406, 6.853, 13.632], [5.772, 7.223, 15.82], [1.411, 6.86, 15.779], [3.587, 2.105, 14.561], [4.791, 8.014, 19.75], [10.337, 2.422, 12.246], [3.511, 7.263, 17.61], [2.721, 6.548, 11.194], [10.141, 5.213, 15.003], [7.374, 1.169, 12.465], [1.761, 2.96, 13.516], [5.439, 0.905, 13.567], [8.288, 3.328, 11.96], [5.541, 1.592, 17.729], [6.595, 5.423, 14.228], [7.769, 9.933, 16.149], [1.26, 5.058, 13.521], [5.16, 4.529, 15.565]]}, "structure_after_r2SCAN": {"cell_angstrom": [10.5, 10.5, 29.0], "elements": "O Si Si O O Si Si O O Si O O O O O O Si Si O O O O O Si O O O O O Si O O Si Si Si O O O O O Si O Si O O Si O Si O O O O O O Si Si Si O Si O Si O O O O O Si Si Si O O O O O O O Hf O O Hf Hf O Hf O Hf O O Hf O O O Hf O O Hf O Hf O O Hf O O O O Hf O O O Hf Hf O O O Hf O Hf O Hf O O O Hf O Hf O Hf O O O Hf O O Hf O O Hf O Hf O O O Hf O O Ho O Gd O O O Ho O O O Gd O Ho Gd Ho O Gd O O O", "tags": "01110110100100100000110011110000010110001101001101000110001101001101100012212112121121211212222111121122221221122221211121122112121112212211212211111111111111111111", "positions_angstrom": [[3.617, 1.126, 7.188], [0.267, 1.013, 11.378], [8.07, 0.128, 11.368], [8.17, 1.113, 10.045], [2.63, 7.328, 5.361], [4.162, 6.495, 10.386], [3.313, 1.251, 11.153], [6.095, 4.151, 5.598], [5.559, 9.167, 14.253], [1.507, 3.139, 5.984], [9.418, 0.23, 5.815], [1.826, 8.338, 9.718], [2.141, 4.634, 5.745], [0.182, 6.115, 5.807], [5.943, 2.899, 10.039], [10.441, 2.784, 5.651], [6.279, 2.517, 5.788], [1.749, 6.162, 6.137], [7.219, 9.412, 6.666], [8.988, 1.961, 7.738], [4.426, 0.284, 11.666], [9.673, 10.316, 11.688], [2.459, 2.173, 5.087], [8.832, 9.543, 6.767], [6.114, 3.743, 12.519], [5.265, 7.534, 10.955], [7.785, 7.034, 10.197], [1.288, 8.143, 12.448], [9.32, 8.074, 6.371], [2.61, 7.685, 8.456], [4.846, 8.746, 6.128], [6.202, 2.205, 7.387], [6.778, 5.261, 6.588], [4.857, 7.846, 14.733], [9.443, 6.507, 6.743], [0.209, 1.198, 9.749], [3.727, 2.798, 11.718], [1.699, 2.822, 7.579], [9.465, 6.393, 8.374], [7.808, 2.2, 5.336], [1.315, 7.483, 11.008], [4.7, 5.024, 10.65], [3.26, 8.761, 5.904], [10.447, 6.702, 10.709], [5.09, 1.649, 5.072], [9.194, 1.832, 6.113], [2.977, 1.486, 9.607], [2.4, 7.632, 16.609], [9.324, 9.931, 8.266], [8.818, 4.65, 10.469], [3.969, 6.852, 8.77], [2.619, 8.9, 7.382], [6.53, 4.688, 8.088], [1.848, 0.889, 11.852], [5.11, 3.615, 11.273], [3.077, 2.262, 8.215], [6.088, 8.315, 7.034], [6.265, 6.781, 6.544], [9.121, 6.119, 9.938], [0.683, 2.877, 15.421], [3.602, 1.123, 5.557], [6.175, 1.769, 15.449], [8.343, 5.433, 6.244], [1.749, 6.509, 7.744], [7.157, 9.37, 10.975], [4.608, 6.652, 13.652], [5.746, 3.326, 8.465], [9.333, 0.928, 8.92], [6.579, 8.092, 10.162], [5.972, 8.356, 8.667], [3.092, 10.142, 5.054], [4.138, 3.494, 8.315], [0.281, 0.569, 18.609], [0.149, 7.616, 21.946], [0.198, 9.367, 23.901], [7.664, 0.461, 18.887], [1.564, 9.366, 22.426], [9.056, 1.992, 16.854], [3.428, 4.023, 17.391], [6.812, 2.359, 22.444], [7.889, 7.515, 19.768], [5.401, 0.614, 21.956], [4.378, 2.435, 16.353], [6.476, 9.173, 20.344], [9.404, 4.11, 23.536], [1.605, 9.299, 20.28], [8.256, 9.363, 23.966], [10.231, 4.202, 19.974], [6.652, 2.318, 20.412], [7.924, 4.109, 22.158], [2.473, 1.422, 17.381], [6.812, 5.86, 22.444], [2.999, 9.364, 23.96], [8.258, 5.863, 23.966], [1.563, 2.365, 22.423], [6.371, 7.426, 18.295], [0.481, 2.217, 17.273], [9.313, 6.006, 20.008], [6.356, 4.423, 18.023], [6.816, 9.361, 22.44], [9.014, 7.64, 18.06], [3.329, 8.192, 15.33], [5.442, 2.359, 23.917], [5.397, 4.108, 21.958], [1.562, 5.866, 22.426], [2.678, 7.616, 22.142], [9.234, 9.029, 20.222], [7.927, 7.611, 22.153], [9.402, 7.612, 23.536], [4.891, 5.486, 17.277], [6.664, 5.959, 20.423], [5.398, 7.605, 21.957], [8.257, 2.359, 23.97], [9.404, 0.612, 23.535], [5.443, 5.857, 23.917], [7.631, 7.764, 16.67], [0.147, 4.114, 21.945], [5.748, 0.635, 19.686], [8.553, 4.274, 13.793], [1.679, 8.789, 17.511], [0.2, 2.365, 23.902], [9.378, 0.553, 20.013], [4.111, 9.872, 19.254], [4.145, 4.113, 23.538], [5.442, 9.361, 23.907], [5.819, 4.077, 19.883], [1.498, 5.643, 20.21], [2.681, 0.613, 22.14], [4.223, 2.806, 19.738], [4.146, 7.612, 23.538], [8.293, 6.332, 15.476], [9.244, 2.545, 19.961], [2.241, -0.174, 18.654], [2.677, 4.118, 22.142], [0.198, 5.863, 23.903], [7.382, 0.98, 16.878], [0.152, 0.619, 21.944], [4.147, 0.612, 23.537], [4.28, 5.45, 19.45], [0.637, 4.0, 18.126], [7.929, 0.612, 22.15], [2.724, 4.033, 19.331], [3.0, 2.364, 23.953], [3.0, 5.866, 23.958], [0.383, 7.61, 19.586], [1.472, 2.761, 20.292], [2.334, 6.701, 13.657], [5.724, 7.004, 15.867], [1.37, 6.653, 15.832], [3.584, 1.893, 14.62], [4.726, 7.736, 19.79], [10.371, 2.317, 12.247], [3.468, 6.999, 17.646], [2.699, 6.483, 11.155], [10.148, 4.95, 15.155], [7.44, 1.065, 12.505], [1.753, 2.732, 13.615], [5.47, 0.708, 13.602], [8.35, 3.241, 11.983], [5.479, 1.311, 17.788], [6.576, 5.215, 14.281], [7.672, 9.664, 16.223], [1.313, 4.803, 13.649], [5.125, 4.296, 15.63]]}, "notes_on_the_results": {"known_limit": "Where our DFT code holds a lanthanide's 4f shell in the core, it uses pslibrary's PAW files with an added f projector. That projector was set by agreement with VASP, so a repeat in VASP isn't wholly independent. "}, "run_times": ["melt and quench of 2 cells with the learned potential PET-MAD, 64 runs (164 atoms): 2,110 to 5,670 s each on 4 vCPUs (AMD EPYC, Intel Xeon).", "r²SCAN relaxation in VASP, 128 runs (164 atoms): 1,532 to 10,243 s each on 16 vCPUs (AMD EPYC, Intel Xeon).", "HSE06 single point in VASP, 4 runs (164 atoms): 1,679 to 2,540 s each on 16 vCPUs (AMD EPYC, Intel Xeon)."]}